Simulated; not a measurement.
{"formula": "LiGdF4", "space_group": "I4_1/a", "property": "the elastic constants, and the bulk, shear and Young's moduli", "method": {"name": "small strains, starting from the crystal as relaxed in vdW-DF3-opt2", "program": "VASP 6.6.1", "run_in": "vdW-DF3-opt2", "as_run": ["VASP strained the relaxed crystal, in vdW-DF3-opt2."], "in_general": "The cell is strained slightly along each independent direction, its atoms are relaxed, and the elastic constants are read from the stresses, in the ground state's own method and magnetic order. The moduli are Hill's means for a dense polycrystal at 0 K. They say how a perfect crystal gives at first, and nothing of when it yields or breaks. Our DFT code, VASP or ABINIT gives the forces and stresses, and our own scripts fit the constants to them. Outside our DFT code they also relax the atoms, and they correct VASP's stress for its cutoff."}, "notes": ["VASP strained the relaxed crystal, in vdW-DF3-opt2."], "structure": {"origin_choice": 2, "cell": {"a": 5.218, "c": 10.971}, "sites": [["Li", "4a", 0, 0.25, 0.125], ["Gd", "4b", 0, 0.25, 0.625], ["F", "16f", 0.161, 0.028, 0.7945]], "relaxed_in": "vdW-DF3-opt2", "starting_structure": "a calculated one, made by putting other elements into a structure from the Materials Project or the Crystallography Open Database and relaxing it with the learned potential PET-OMat"}, "values": {"bulk_modulus_in_GPa": 81, "shear_modulus_in_GPa": 31, "Young's_modulus_in_GPa": 81}, "notes_on_the_results": {"notes": ["Elastic constants in GPa (atoms relaxed under strains of about 1%, x along a and y in the plane of a and b): C₁₁ = 113, C₁₂ = 56.1, C₁₃ = 62.4, C₃₃ = 154, C₄₄ = 36.6, C₆₆ = 24.3, C₁₆ = 11.6.", "A polycrystal, by Hill's mean: bulk modulus 81.3 GPa, shear modulus 30.5 GPa, Young's modulus 81.4 GPa, Poisson's ratio 0.33."]}, "run_times": {"this_calculation": ["The learned potential PET-OMat, finite-difference Hessian to precondition DFT's relaxation, 5 runs (12 atoms): 9 to 11 s each on 4 vCPUs (Intel Xeon), summing to 51 s.", "VASP, vdW-DF3-opt2 relaxation in a fixed cell for the elastic constants, 5 runs (12 atoms, 128 k-points, spin-polarised): from 2.8 min (1 step) to 12 min (3 steps) on 16 vCPUs (AMD EPYC), summing to 40 min.", "Together these used 11 vCPU-hours."]}}